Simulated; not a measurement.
{"molecule": "RuO2Br2", "what": "The cross section and rate for the ionisation of dibromodioxoruthenium by electrons, with its polarisability, in the gas", "formula": "Br2O2Ru", "about": "Each species is calculated as one molecule in vacuum, in its lowest form found. Molecules are chosen to fill series, and some have never been made.", "series": ["The ions of MO2Br2, in the gas", "The ions of RuO2X2, in the gas", "The ions of RuOₙBr2, in the gas", "The ions of RuO2Brₙ, in the gas"], "method": {"structure": "The lowest form found of the neutral, a singlet, from starts that the learned potential OrbMol-v2 proposed. It was relaxed in ωB97X-D3(BJ), in PySCF.", "cross_section": "The binary-encounter-Bethe (BEB) model of Kim and Rudd (Phys. Rev. A 50, 3954), a formula with no fitted constant, on the binding and kinetic energies of Hartree–Fock orbitals from PySCF 2.15.1. Those are in def2-TZVP. The level with the largest share (80%) of the orbital that ωB97X-D3(BJ)'s ion lacks is moved to ωB97M-V's vertical ionisation energy, as is any that lies above that, and the others keep Hartree–Fock's energies, which are often too deep. The rates depend strongly on those levels, so they're rougher than the peak. It's the total over all the ions that a collision gives, but leaves out excitation followed by autoionisation. Orbitals of like energies are listed together. Atoms beyond Ne have that basis uncontracted, and SBKJC core potentials, after Huo and Kim (Chem. Phys. Lett. 319, 576). Ionisation from those cores is left out.", "on_G₀W₀'s_levels": "The same sum, on ωB97X-D3(BJ)'s orbitals in that basis, with their binding energies from PySCF's G₀W₀ (density-fitted, by analytic continuation), and with no level moved. Each estimates a band of the photoelectron spectrum, without spin–orbit coupling, though beyond about 20 eV a real band often breaks up into satellites. Levels that DFT puts deeper than 40 eV only keep DFT's energies, and are marked so. A level's make-up is Löwdin's, in the free atoms' orbitals.", "dipole_and_polarisability": "ωB97M-V without its VV10 term, in PySCF, with all electrons in x2c-TZVPPall and diffuse functions. The polarisability is the electronic part alone, from the dipole in small static fields."}, "checks_against_measurements": ["On 1 measured peak cross section of a transition metal's compound, BEB on Hartree–Fock's levels is off by 0.30 Å² (2.0%), but that is too few to judge. BEB on G₀W₀'s levels is off by 9.7%.", "The rates, and the cross sections away from the peak, aren't checked.", "On 23 measured first photoelectron bands of transition metals' compounds (mostly closed shells), G₀W₀ is off by a mean of 0.25 eV (2.6%) and at most 0.7 eV, which passes the limit of 5% that was set beforehand. Their deeper levels aren't checked.", "On 16 measured polarisabilities (of hydrides, halides, three metallocenes and OsO4), ωB97M-V is off by a mean of 0.31 Å³ (3.6%), which passes the limit of 6% that was set beforehand, as do its trends. It had no case like this one, so this counts as unchecked."], "doubts": ["Some of these results are doubtful; see the notes after them."], "vertical_ionisation_energy_eV": {"ωB97M-V": 10.31, "PBE0-D3(BJ)": 9.92, "r²SCAN-D4": 9.53, "B2GP-PLYP-D3(BJ)": 10.83, "CCSD(T)": 9.88}, "Hartree–Fock_orbitals_[binding_eV,kinetic_eV,electrons]": [[11.4, 22.5, 2], [11.8, 21.3, 2], [11.8, 34.6, 2, "moved to the ionisation energy"], [12.4, 20.7, 2], [13.7, 37.9, 2], [13.8, 25.2, 2], [14.8, 56.3, 2], [15.4, 67.9, 2], [16.2, 51.1, 2], [18.2, 55.5, 2], [18.4, 66.8, 2], [19.2, 64.0, 2], [19.9, 63.6, 2], [28.5, 14.5, 4], [35.9, 85.7, 2], [37.0, 82.0, 2], [66.8, 60.3, 6], [94.3, 37.6, 2], [562.9, 794.7, 4]], "BEB_cross_section_Å²": {"12 eV": 0.287, "15 eV": 1.72, "20 eV": 4.63, "30 eV": 8.87, "50 eV": 12.4, "70 eV": 13.3, "100 eV": 13.1, "200 eV": 10.7, "500 eV": 6.4, "1000 eV": 3.92}, "its_peak": {"eV": 78, "Å²": 13.3}, "BEB_rate_coefficient_for_Maxwellian_electrons_m³_per_s": {"kT = 2 eV": {"value": 2.5e-16, "with_the_methods'_highest_and_lowest_ionisation_energies": [2.2e-16, 3.1e-16]}, "kT = 3 eV": {"value": 2.3e-15, "with_the_methods'_highest_and_lowest_ionisation_energies": [2.1e-15, 2.6e-15]}, "kT = 5 eV": {"value": 1.6e-14, "with_the_methods'_highest_and_lowest_ionisation_energies": [1.6e-14, 1.7e-14]}, "kT = 10 eV": {"value": 8.9e-14, "with_the_methods'_highest_and_lowest_ionisation_energies": [8.7e-14, 9.2e-14]}}, "on_G₀W₀'s_levels": {"G₀W₀_levels_[binding_eV,kinetic_eV,electrons,make-up]": [[10.1, 47.8, 2, "57% Br 4p, 29% Ru 4d"], [10.7, 22.7, 2, "94% Br 4p"], [11.1, 22.4, 2, "94% Br 4p"], [11.5, 24.0, 2, "88% Br 4p"], [12.8, 42.8, 4, "46% O 2p, 42% Br 4p"], [13.0, 27.1, 2, "75% Br 4p"], [13.0, 66.9, 2, "93% O 2p"], [14.7, 53.6, 2, "48% Ru 4d, 33% O 2p"], [14.8, 61.1, 2, "58% Ru 4d, 31% O 2p"], [16.2, 58.0, 2, "51% Ru 4d, 45% O 2p"], [16.5, 65.1, 2, "49% O 2p, 40% Ru 4d"], [16.9, 65.4, 2, "50% O 2p, 38% Ru 4d"], [24.5, 14.8, 4, "92% Br 4s"], [29.5, 87.2, 2, "87% O 2s"], [30.4, 83.3, 2, "80% O 2s"], [58.0, 60.8, 4, "98% Ru 4p", "DFT's"], [59.6, 59.6, 2, "95% Ru 4p", "DFT's"], [82.0, 37.6, 2, "96% Ru 4s", "DFT's"], [525.9, 793.9, 4, "100% O 1s", "DFT's"]], "BEB_cross_section_Å²": {"12 eV": 0.534, "15 eV": 2.48, "20 eV": 6.09, "30 eV": 10.9, "50 eV": 14.8, "70 eV": 15.6, "100 eV": 15.3, "200 eV": 12.3, "500 eV": 7.32, "1000 eV": 4.47}, "its_peak": {"eV": 75, "Å²": 15.6}, "BEB_rate_coefficient_for_Maxwellian_electrons_m³_per_s": {"kT = 2 eV": 3.6e-16, "kT = 3 eV": 3.2e-15, "kT = 5 eV": 2.1e-14, "kT = 10 eV": 1.1e-13}, "agreement": "Its first level, at 10.13 eV, is 2% below ωB97M-V's vertical ionisation energy without its spin–orbit shift. Its peak is 17% above that on Hartree–Fock's levels, and its rate at kT = 3 eV is 39% above theirs."}, "in_ωB97M-V": {"dipole_moment_D": 0.28, "mean_polarisability_Å³": 12.9}, "atoms_in_ωB97X-D3(BJ)_Å": "Ru 0.000 0.000 0.000; O 0.408 -1.432 -0.688; O 0.722 1.467 -0.131; Br -0.360 -0.401 2.289; Br -2.303 0.313 -0.356", "notes_on_the_results": {"doubts": ["ωB97M-V is 0.42 eV from CCSD(T) for the vertical ionisation energy, so the main value is unsure.", "In the reference determinant of B2GP-PLYP-D3(BJ), RuO2Br2⁺ at the neutral's structure is a mixture of spins (⟨S²⟩ is 1.45, against 0.75 for a pure doublet), which makes B2GP-PLYP-D3(BJ) less sure."]}, "run_times": ["ωB97X-D3(BJ) relaxations of a neutral species, with its vibrations, and its single points in four functionals and with spin–orbit coupling, and its ions at that structure, its Hartree–Fock orbitals and its dipole in small fields, in PySCF (5 atoms): 1,934 s on 8 vCPUs (Intel Xeon).", "a repeat of a neutral's Hartree–Fock orbitals, in PySCF (5 atoms): 14 s on 16 vCPUs (AMD EPYC).", "ωB97X-D3(BJ) single points of a neutral and its cation, with the neutral's Hartree–Fock orbitals and G0W0 levels, in PySCF (5 atoms): 155 s on 4 vCPUs (Intel Xeon)."]}